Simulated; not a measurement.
{"formula": "KCu3P3O8F6", "space_group": "C2/c", "property": "band gap and magnetic moments under pressure", "method": {"name": "r²SCAN, from cells of slightly less and more volume with the shape and atoms relaxed, at 0 K", "program": "dft", "known_error": "In our tests of r²SCAN on nine mostly stiff crystals without moments, the gap's dE/d ln V was on average 1.0 eV from the measured one and its dE/dP 7 meV per GPa, though a soft crystal's error per GPa can be many times that, and those tests say nothing of a magnet's slopes."}, "notes": ["The remaining notes are on the crystal's structure and ground state.", "r²SCAN can choose the wrong magnetic order, or give one to a crystal that really has none."], "caution": "Some of these results are doubtful; see the notes after them.", "values": {"gap_slope_with_pressure_meV_per_GPa": 13.7, "gap_slope_with_log_volume_eV": -0.42, "least_direct_gap_slope_with_log_volume_eV": -0.35, "log_moment_slope_with_log_volume": 0.09, "hydrostatic_bulk_modulus_GPa": 30.8}, "structure": {"cell": {"a": 18.95, "b": 7.672, "c": 7.739, "beta": 102.45}, "sites": [["K", "4e", 0, 0.1753, 0.25], ["Cu", "4c", 0.25, 0.25, 0], ["Cu", "8f", 0.1638, 0.4714, 0.3167], ["P", "4e", 0, 0.6264, 0.25], ["P", "8f", 0.1733, 0.1766, 0.5914], ["O", "8f", 0.0611, 0.4727, 0.7082], ["O", "8f", 0.1318, 0.2691, 0.4288], ["O", "8f", 0.1947, 0.2945, 0.7533], ["O", "8f", 0.2336, 0.06, 0.5634], ["F", "8f", 0.0269, 0.2391, 0.9007], ["F", "8f", 0.1137, 0.0505, 0.6378], ["F", "8f", 0.171, 0.3472, 0.0727]], "relaxed_in": "r²SCAN", "starting_structure": "a calculated one from the Materials Project"}, "ground_state": {"method": "r²SCAN", "program": "dft", "energy_above_hull_meV_per_atom": 22, "band_gap_eV": 1.05, "magnetic_order": "ferromagnetic", "kind_of_order_is_decided_in_this_method": false}, "notes_on_the_results": {"notes": ["With 2% less and more volume (steps of 0.02 in ln V), and the shape and atoms relaxed, in the same magnetic order, the pressure changes by +0.68 and −0.56 GPa, which is a bulk modulus of 30.8 GPa. Each 1% of volume changes a by 0.10%, b by 0.66% and c by 0.28%, and the angles too.", "The r²SCAN gap changes by +10 meV when squeezed and by −6 meV when stretched, so dE/d ln V is −0.42 eV and dE/dP is 13.7 meV per GPa.", "The least direct gap changes by +9 meV when squeezed and by −5 meV when stretched, so its dE/d ln V is −0.35 eV and its dE/dP is 11.3 meV per GPa. The two sides differ, so that slope is rough.", "The integral of the spin density's size, which is 0.15 μB per atom, changes by −0.21% when squeezed and by +0.17% when stretched, so d ln m/d ln V is 0.09. The net moment doesn't change.", "A slope of under 1 eV in the volume is within the method's error, so even its sign is unsure.", "The remaining notes are on the crystal's structure and ground state.", "The magnetic order is undecided, since the lowest states are too close to rank with confidence.", "Without a U, the gap in r²SCAN of a compound with moments on an open d shell can be several times too narrow."]}, "run_times": {"this_property": ["r²SCAN relaxation in a fixed cell, 9 runs (42 atoms, 75 k-points, spin-polarised): from 88 s (4 steps) to 3.6 min (6 steps) on 16 vCPUs (Intel Xeon), summing to 22 min.", "r²SCAN single point with band energies, 3 runs (42 atoms, 75 k-points, spin-polarised): from 78 s (bands at 34 k-points) to 1.7 min (bands at 35 k-points) on 16 vCPUs (Intel Xeon), summing to 4.5 min.", "Together these used 7.2 vCPU-hours."]}}